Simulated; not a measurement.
{"film": "amorphous In–Ga oxide (In:Ga = 1:1)", "defect": "a doubly ionised oxygen vacancy", "series": "Oxygen vacancies in whole cells of amorphous In–Ga–Zn oxides, from film to film", "method": "Plane-wave PAW DFT in our DFT code, at the one k-point (¼, ¼, ¼) and at the film's own fixed lattice. r²SCAN found the structures, with the middle of a smooth cutoff at 330 eV in the searches and then at 540 eV. HSE06, DD-PBE0 and HISS are single points at those structures, at 510 eV. DD-PBE0 has 1/ε∞ = 0.275 of exact exchange, by the film's calculated ε∞, and HISS is a double range-separated hybrid. An even number of electrons was relaxed without spin, and then tested for a lower magnetic state in r²SCAN, but not in the hybrids. \"HSE06, relaxed\" has each structure converged again in HSE06. The search alone was at the k-point (½, ½, ½). A site is named by the metals about its O in the perfect film. A vacancy's site is the O's place that is left over when all O are matched to those by the least movement. The vacancy was relaxed at every O, and again with each near O halfway into it. Further starts came from a learned potential, which relaxed nine hard shakes at every O, and annealed the 16 lowest sites for 16 ps at up to 900 K. The neutral vacancy was relaxed at every O and about the lowest ionised forms, with metals drawn together, but had no anneal of its own, which may raise the level. A neutral form counts only if it keeps its electrons, though one that gives them to the conduction band may lie lower. A minimum or a hop wasn't kept if its atoms that move over 0.5 Å (16 or more, for a neutral form) form a chain across the cell, and so join their own images. A glass can relax for good when it's disturbed. So at low or limiting minima the defect was undone and the film relaxed, and any gain of over 0.05 eV was added back there, and at each minimum that is nearer to that film than to the first. That test can miss a gain, so a low site may still owe some of its depth to one. It can also find a gain that a form hadn't taken, which puts that form too high. A vacancy's O was put back in its own place and in other holes, 24 of them for the lowest sites. A minimum's chain across the cell was counted from the first film. But once the search had ended, up to two refused minima of charge +2 were tested further, if they lay over 0.05 eV under the lowest and had no chain as counted from a film that had relaxed for good. Each was kept if it stayed that low after more tests for a gain, and also after allowing for its change against plain vacancies in a cell four times as large. A gain that those tests found was also added back at any kept minimum that is nearer to its film than to every earlier one. The table's energies are r²SCAN single points at 540 eV on the search's structures. An O's lowest minimum may also be one that the search for hops came upon, and the low sites were searched hardest. The cell's lowest were relaxed again at 540 eV. A linear fit of ours, of the hybrids' energies to interatomic distances, then picked any further minima of charge +2 that a hybrid might put under the lowest, and up to three of those were converged too. One was passed over if it lay in another relaxed film, or if its own or a neighbour's undoing showed a gain in r²SCAN, or by that fit one of over half its depth in a hybrid. No value is the fit's. A formation energy has the Fermi level at the same method's conduction edge, with the atoms at rest, counts O from ½O₂ and H from ½H₂, and has Kumagai and Oba's correction for a charge's images, as the mean over the cell's converged structures at that charge. The level is the Fermi level at which the lowest forms that were found at the two charges tie, wherever they lie in the cell. It's counted from that edge, so one in the gap is negative. Lengths, charges and harmonic wavenumbers are r²SCAN's. In, Ga and Zn count as bonded to O within 2.65, 2.35 and 2.5 Å, and to H within 2.45, 2.2 and 2.25. A bond to O is broken or made if it passes that by 0.15 Å on both sides.", "film's_making": "The film is modelled by 8 cubic, periodic and stoichiometric cells of 180 atoms, with no surface and no hydrogen of their own. A learned potential cooled each from a melt, at 10 K/ps from 1,900 to 700 K, at no pressure. r²SCAN relaxed the cells to zero pressure, though a cube keeps a shear stress of about 1 GPa, and aged them: it put a vacancy (neutral, and +2) or a proton at each O, or a hydride beside each metal atom, relaxed, undid that and relaxed again, and kept any form that was over 0.04 eV lower with no O–O or metal–metal bond. A wider search can still find lower ones. A sputtered or ALD film isn't made so, and its structure may differ.", "known_errors": "In six cells of different compositions, r²SCAN's search for the ionised vacancy went on with more starts at every O, about 65% more hops and a longer anneal at 1,000 K, which lowered the lowest site in two, by 0.05 and 0.15 eV (2 and 10% of the long-range barrier). None of those cells was of lowered density. A minimum that is nearer to several relaxed films than to the first takes the greatest of their gains, which may be too much. At the search's own sites every method takes r²SCAN's gain, which the lowest has in about a third of the cells. Some of a site's depth in a hybrid may be a gain of the film's that r²SCAN lacks. The remaining tests were of defects at single sites in such films. Forms in five compositions were relaxed again in cells eight times as large, in r²SCAN at the lower cutoff and with no new search. Some bare vacancies then gave their electrons to the band, and fell by 0.4 to 1.5 eV (30% of r²SCAN's gap or more), so the small cell can hold forms that a film wouldn't. They were all three neutral ones whose filled level lay within 0.3 eV of the conduction edge, three of 13 from there to 0.7, and seven of nine at +1 within 0.6, but none of 13 deeper forms. With electrons kept at the defect, 39 levels moved by 0.05 eV (root mean square; 4% of that gap), and 81 formation energies by 0.06, but 20 others, in which more than five atoms move over 0.5 Å, by 0.18 (15%). At the same structures, 16 r²SCAN levels differed in VASP by 0.04 eV, and 40 formation energies by 0.07 (root mean squares; 3 and 5% of the gap). From each method's conduction edge, 29 levels lay on average 0.57 eV higher in r²SCAN than in the RPA with G₀W₀'s edge, and 0.40 higher in HSE06 (19 and 14% of G₀W₀'s gap). DD-PBE0's and HISS's differed from the RPA's by 2 and 5% of it (root mean squares), though their gaps are 17% wider.", "lab_check": "We found no measured thermodynamic level or formation energy of this defect in an amorphous film, so those and their trends with composition are unchecked. In crystalline ZnO, each method makes the vacancy deep, with no stable +1 charge, as is observed. Its filled level's depth there was 32% (1.0 eV) less than its absorption peak's energy in HSE06, which misses our bar of 0.8 eV, and 9 to 11% less in DD-PBE0 and HISS. With no bar set, 53 neutral vacancies' filled levels in amorphous InGaZnO₄ were compared with the mean optical depths of states in two sorts of transistor, which were put down to vacancies only by comparison with DFT. On average HSE06's were 17 and 31% too shallow, DD-PBE0's 36 and 13% too deep, and HISS's within 15%. HSE06's gap of amorphous InGaZnO₄ is 21% under measured ones, and DD-PBE0's and HISS's are 8 to 9% over.", "cell": {"name": "cell 6", "atoms": "In36 Ga36 O108", "side_Å": 13.23, "film's_density_g/cm³": 6.02, "defects_per_cm³": "4e+20"}, "table_in_r²SCAN": {"columns": "the O that was taken out and its metals; after a plain relaxation, the O whose place is vacant, the furthest move of an atom in Å and the energy; and the energy of the lowest minimum that was found with the first O's place vacant. Energies are in eV, over the table's lowest.", "rows": ["72 InGa3 72 0.8 0.80 0.55", "73 In2Ga 73 1.1 1.96 1.96", "74 InGa2 74 0.8 2.79 2.78", "75 InGa2 75 0.5 1.69 0.78", "76 InGa2 76 0.6 0.83 0.83", "77 In3Ga 77 0.7 1.79 1.15", "78 In2Ga 78 1.4 2.07 1.09", "79 In3Ga 79 0.8 2.49 2.49", "80 InGa2 80 1.3 1.45 1.14", "81 In2Ga2 81 1.1 1.17 1.17", "82 InGa2 82 1.1 1.50 1.50", "83 Ga3 83 0.7 0.99 0.61", "84 InGa2 84 1.1 0.74 0.41", "85 In2Ga 85 0.7 2.94 2.19", "86 InGa2 86 0.9 1.30 1.30", "87 In3Ga 156 1.8 1.48 none", "88 InGa2 88 0.7 0.87 0.87", "89 In3 89 0.8 1.18 1.18", "90 InGa2 90 1.7 0.87 0.87", "91 In3 91 1.0 2.21 2.21", "92 In3Ga 92 0.7 1.48 1.48", "93 Ga3 93 0.7 2.27 1.87", "94 Ga3 94 1.0 1.80 1.78", "95 InGa3 95 0.3 1.88 1.46", "96 In2Ga 96 1.6 2.19 2.07", "97 In2Ga2 97 0.6 1.36 1.36", "98 InGa2 98 1.1 2.60 1.89", "99 InGa2 99 1.0 2.98 2.98", "100 InGa2 154 2.4 0.65 1.47", "101 In2Ga 101 0.7 0.61 0.45", "102 InGa2 102 0.8 2.45 1.52", "103 InGa2 103 0.7 0.72 0.72", "104 In2Ga 104 1.2 0.90 0.62", "105 In2Ga 105 0.3 1.63 1.63", "106 In3 106 0.7 1.34 1.24", "107 In2Ga 107 0.7 2.08 2.08", "108 In3 108 0.9 2.04 2.04", "109 InGa2 109 1.2 1.27 1.27", "110 In2Ga2 110 1.3 1.27 0.78", "111 In2Ga 111 0.9 2.21 1.92", "112 In2Ga2 154 1.6 0.92 none", "113 InGa2 113 1.1 2.32 1.81", "114 In4 114 1.1 2.21 2.19", "115 In2Ga 115 1.1 2.48 2.01", "116 InGa2 116 0.8 1.82 1.45", "117 In2Ga2 117 1.1 1.27 1.20", "118 In2Ga 118 0.6 1.70 1.70", "119 In3Ga 142 2.2 1.05 2.88", "120 In2Ga 120 0.9 2.43 2.43", "121 In2Ga 121 0.6 1.11 0.45", "122 In3Ga 103 1.8 0.72 none", "123 InGa2 123 1.3 0.95 0.43", "124 In2Ga2 124 0.8 1.69 1.26", "125 InGa2 154 2.4 0.65 1.41", "126 In3 126 0.4 2.38 2.38", "127 In2Ga 127 1.3 1.17 1.17", "128 In2Ga2 128 0.8 1.93 1.93", "129 In2Ga2 129 0.9 0.85 0.30", "130 In2Ga 130 0.9 2.06 2.06", "131 In3Ga 131 0.9 2.12 2.09", "132 InGa2 132 1.0 2.60 2.60", "133 In2Ga 133 0.8 2.35 2.35", "134 InGa2 134 0.8 1.43 1.32", "135 InGa3 135 0.9 1.22 0.69", "136 In2Ga 136 1.0 1.86 1.27", "137 InGa2 137 0.9 2.85 2.85", "138 In2Ga 138 1.1 2.52 1.95", "139 In3Ga 139 0.9 0.80 0.44", "140 InGa2 140 0.8 2.47 2.47", "141 In2Ga2 141 0.9 1.75 1.63", "142 In3Ga 142 0.5 1.05 0.90", "143 In2Ga2 143 0.5 2.35 2.35", "144 InGa2 144 1.3 2.67 2.09", "145 In2Ga 145 0.9 1.81 1.74", "146 In2Ga2 146 1.5 0.81 0.63", "147 InGa2 147 0.9 1.59 1.16", "148 In3Ga 148 0.5 1.93 1.93", "149 InGa2 149 0.9 2.79 2.75", "150 InGa2 150 1.0 0.64 0.64", "151 In2Ga 169 1.8 0.92 1.11", "152 In2Ga2 152 1.1 2.38 2.04", "153 In2Ga 153 0.7 2.59 2.59", "154 InGa3 154 1.0 0.65 0.22", "155 InGa2 155 1.0 3.50 3.50", "156 In4 156 1.2 1.48 1.48", "157 InGa2 157 1.1 0.88 0.48", "158 In3 158 0.8 1.62 1.62", "159 In3 159 0.5 3.05 2.57", "160 In2Ga 160 1.1 1.44 1.44", "161 InGa2 161 1.2 0.71 0.53", "162 InGa2 162 0.8 1.77 1.77", "163 In2Ga 163 0.8 2.35 2.35", "164 In2Ga 164 1.3 0.81 0.81", "165 In2Ga 165 0.9 1.93 1.76", "166 In3Ga 166 1.0 1.91 1.91", "167 InGa2 167 0.8 1.61 1.61", "168 In3 168 0.8 1.62 1.62", "169 In2Ga2 169 1.4 0.91 0.91", "170 InGa2 170 0.8 1.64 1.64", "171 In2Ga 171 0.7 2.18 1.91", "172 InGa2 172 0.7 2.39 1.73", "173 Ga3 173 0.8 0.35 0.00", "174 In2Ga 174 0.7 1.60 1.15", "175 InGa2 175 0.8 0.66 0.32", "176 In2Ga2 76 2.6 0.83 2.10", "177 In2Ga2 177 0.8 1.86 1.86", "178 In2Ga2 178 1.0 0.60 0.60", "179 In3Ga 179 0.9 3.57 3.57"], "after_a_plain_relaxation": {"mean_eV": 1.67, "standard_deviation_eV": 0.72, "mean_by_metals_eV": {"InGa3": "1.14 at 4 sites", "Ga3": "1.35 at 4 sites", "In2Ga2": "1.37 at 16 sites", "InGa2": "1.68 at 35 sites", "In3Ga": "1.70 at 12 sites", "In2Ga": "1.85 at 27 sites", "In3": "1.93 at 8 sites"}}}, "cell's_gap_eV": {"r²SCAN": 1.8, "HSE06": 2.84, "DD-PBE0": 3.78, "HISS": 3.79, "HSE06, relaxed": 2.9}, "lowest_at_charge_+2": [{"site": "O 173 (Ga3)", "its_metals_in_the_perfect_film_(and_how_many_O_each_has)": "Ga at 1.90 Å (5 O), Ga at 1.91 Å (5 O), Ga at 1.98 Å (5 O)", "film's_change": {"furthest_move": "O by 1.11 Å", "move_over_0.5_Å": "7 O, 2 In and 3 Ga", "bonds_broken": "4 In–O and 4 Ga–O", "bonds_made": "3 In–O and 2 Ga–O"}, "atoms_within_3.5_Å_xyz": "O 0.83 -1.15 1.37; Ga 1.18 -1.77 -0.32; O -0.44 1.71 -1.36; Ga 0.28 0.38 2.23; O 2.19 -0.30 -0.88; Ga 1.33 1.23 -1.65; O -0.65 1.88 1.79; In -1.61 2.45 0.09; O 2.05 2.18 -0.25; O 0.47 -2.36 -1.87; O 0.57 0.22 -3.15; O -2.01 -0.73 -2.44; Ga -1.37 -2.31 -1.87; O -3.12 1.00 -0.05; O -1.71 -2.82 -0.14; Ga -1.21 0.98 -2.93; In 3.20 0.80 0.82; O 1.99 1.10 2.62", "formation_energy_eV": {"r²SCAN": 1.96, "HSE06": 1.93, "DD-PBE0": 2.71, "HISS": 2.53, "HSE06, relaxed": 2.01}}, {"site": "O 173 (Ga3)", "its_metals_in_the_perfect_film_(and_how_many_O_each_has)": "Ga at 1.90 Å (5 O), Ga at 1.91 Å (5 O), Ga at 1.98 Å (5 O)", "film's_change": {"furthest_move": "In by 0.88 Å", "move_over_0.5_Å": "2 In, 2 Ga and 4 O", "bonds_broken": "3 In–O and 3 Ga–O", "bonds_made": "3 In–O and 1 Ga–O"}, "atoms_within_3.5_Å_xyz": "O 0.83 -1.14 1.36; Ga 1.18 -1.75 -0.34; O -0.42 1.69 -1.36; Ga 0.28 0.39 2.21; O 2.20 -0.29 -0.90; Ga 1.36 1.24 -1.70; O -0.64 1.89 1.78; In -1.61 2.45 0.07; O 0.45 -2.33 -1.88; O 2.08 2.22 -0.32; O -3.08 0.94 0.00; O 0.56 0.21 -3.18; Ga -1.38 -2.30 -1.86; O -2.04 -0.75 -2.50; Ga -1.22 0.97 -2.93; O -1.74 -2.84 -0.15; In 3.20 0.86 0.79; O 2.00 1.13 2.58", "formation_energy_eV": {"r²SCAN": 2.07, "HSE06": 2.09, "DD-PBE0": 2.87, "HISS": 2.73, "HSE06, relaxed": 2.16}}, {"site": "O 154 (InGa3)", "its_metals_in_the_perfect_film_(and_how_many_O_each_has)": "Ga at 1.97 Å (6 O), Ga at 2.05 Å (5 O), In at 2.14 Å (5 O), Ga at 2.28 Å (5 O)", "film's_change": {"furthest_move": "O by 1.72 Å", "move_over_0.5_Å": "10 O, 2 In and 3 Ga", "bonds_broken": "3 In–O and 7 Ga–O", "bonds_made": "8 In–O and 2 Ga–O"}, "atoms_within_3.5_Å_xyz": "O 0.10 -1.39 0.72; In 1.40 0.24 1.31; O 0.60 2.05 0.45; Ga -1.75 -0.88 1.12; Ga -0.50 0.21 -2.20; O -1.80 0.94 -1.19; O -1.49 0.88 1.66; Ga -1.31 2.14 0.17; O -0.23 -1.57 -2.05; O 1.15 0.93 -2.57; O 3.03 0.94 0.09; In 0.68 -3.01 -0.78; O -2.84 -1.74 -0.13; O 1.05 -0.74 3.10; O 2.47 -2.04 -1.28; Ga 2.72 1.34 -1.70", "formation_energy_eV": {"r²SCAN": 2.18, "HSE06": 2.57, "DD-PBE0": 3.43, "HISS": 3.65, "HSE06, relaxed": 2.64}}], "lowest_at_charge_0,_from_228_starts": [{"site": "O 106 (In3)", "trapped_electrons": {"of_the_highest_filled_level": "In with 3 O has 22% (and gains 0.66 e), In with 4 O has 16% (and gains 0.50 e)", "closest_of_those_metals": "In–In at 2.90 Å, against 3.79 in the perfect film"}, "film's_change": {"furthest_move": "In by 0.96 Å", "move_over_0.5_Å": "1 In and 1 O", "bonds_broken": "2 In–O", "bonds_made": "2 In–O"}, "atoms_within_3.5_Å_xyz": "In 0.27 0.61 -1.22; In -1.52 -0.64 0.69; O 1.71 1.42 0.15; In 1.84 0.01 1.74; O 1.17 -1.43 -2.05; O 2.39 -1.47 0.44; O -0.78 -2.73 0.30; O -2.02 1.14 1.71; O 0.51 0.53 3.21; In 1.39 -3.03 -0.40; O -1.84 2.69 -1.08; O -0.23 1.70 -3.02", "formation_energy_eV": {"r²SCAN": 2.85, "HSE06": 2.65, "DD-PBE0": 2.71, "HISS": 3.1, "HSE06, relaxed": 2.65}}, {"site": "O 91 (In3)", "trapped_electrons": {"of_the_highest_filled_level": "In with 4 O has 17% (and gains 0.60 e), In with 5 O has 11% (and gains 0.36 e), In with 5 O has 8% (and gains 0.26 e)", "closest_of_those_metals": "In–In at 2.97 Å, against 3.36 in the perfect film"}, "film's_change": {"furthest_move": "O by 0.31 Å", "bonds_made": "1 In–O"}, "atoms_within_3.5_Å_xyz": "In 1.64 -0.31 0.39; In -0.68 1.43 1.03; In -1.00 -1.41 -0.78; O -2.29 1.25 -0.44; O 0.67 0.12 2.59; O -1.06 -0.23 -2.57; O 1.04 -2.55 -1.02; O 2.22 1.94 -1.02; O -0.49 3.17 -0.21; O -1.90 -1.07 2.39; O 3.14 -0.84 -1.13", "formation_energy_eV": {"r²SCAN": 3.16, "HSE06": 3.0, "DD-PBE0": 3.06, "HISS": 3.5, "HSE06, relaxed": 2.99}}], "level_(+2/0)_from_the_conduction_edge_eV": {"r²SCAN": 0.45, "HSE06": 0.36, "DD-PBE0": 0.0, "HISS": 0.29, "HSE06, relaxed": 0.32}, "methods_agree_on_its_sign": true, "notes": ["The defect was undone at 64 minima of charge +2, and gains of up to 0.21 eV were added back at 12 of all 554.", "In the search's r²SCAN a refused minimum lay 0.11 eV (8% of the long-range barrier) under the lowest site, in a film that had relaxed for good, with the gain that was then known added back. It wasn't kept, as its own or a neighbouring minimum's test found a still lower film, though it may not have taken all that gain."], "run_times": ["rough r²SCAN relaxations of a search, in our DFT code, 132 runs (179 atoms): 112 to 3,133 s each on 4 vCPUs (AMD EPYC, Intel Xeon).", "relaxations with a learned potential, and not DFT, 2 runs (179 atoms): 56 to 87 s each on one shared H100.", "anneals by molecular dynamics, and relaxations with a learned potential, and not DFT, 2 runs (179 atoms): 269 to 317 s each on one shared H100.", "r²SCAN single points at the search's sites, with the search for lower states, in our DFT code, 7 runs (179 atoms): 71 to 115 s each on one H100.", "r²SCAN relaxation and single point, in our DFT code, 10 runs (179 to 180 atoms): 195 to 960 s each on 8 vCPUs (AMD EPYC, Intel Xeon).", "single points in HSE06, DD-PBE0, HISS, with the search for lower states, in our DFT code, 17 runs (179 atoms): 39 to 70 s each on one H100.", "HSE06 relaxation and single point, in our DFT code, 9 runs (179 atoms): 22 to 30 s each on one H100.", "single points in HSE06, DD-PBE0, HISS, with the search for lower states, in our DFT code (180 atoms): 57 s on one H200.", "HSE06 relaxation and single point, in our DFT code (180 atoms): 28 s on one H200.", "rough r²SCAN relaxations of a search, in our DFT code (180 atoms): 53 s on 8 vCPUs (AMD EPYC).", "single points in r²SCAN, HSE06, DD-PBE0, HISS, with the search for lower states, in our DFT code (180 atoms): 139 s on one H200.", "single points in HSE06, with the search for lower states, in our DFT code (180 atoms): 39 s on one H200.", "the whole cell's rough r²SCAN force constants, by finite differences, in our DFT code, 11 runs (179 atoms): 138 to 198 s each on one H100.", "r²SCAN saddle search and single point, in our DFT code, 8 runs (179 atoms): 242 to 890 s each on 8 vCPUs (AMD EPYC, Intel Xeon).", "HSE06 saddle search and single point, in our DFT code, 7 runs (179 atoms): 35 to 97 s each on one H100.", "the molecule O₂ in each method, in our DFT code (2 atoms): 256 s on 8 vCPUs (AMD EPYC)."]}